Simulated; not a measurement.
{"material": "amorphous Si₀.₉Mg₀.₁O₁.₉ on InSb", "family": "amorphous insulators on silicon, germanium and other cubic channels", "design": {"channel": "InSb", "host": "Si", "guest": "Mg", "share": 0.1, "nitrogen": 0}, "what": "one cell of amorphous Si₀.₉Mg₀.₁O₁.₉", "formula": "Mg4O76Si36", "method": "Quenched from the melt with the learned potential PET-MAD, which also gave the vibrations, and relaxed with its cell in r²SCAN (our DFT code). The gap with vibrations is from one snapshot, so its difference from the gap at rest is noisy. A gap is at Γ. It passes over one filled level for every 20 anions, and up to as many empty ones that are spread over fewer than ten atoms. The optical permittivity is from r²SCAN in VASP.", "check_against_measurements": {"summary": "This method failed its check, against internal photoemission from one group on 12 channels and photoemission from seven groups on silicon. Between channels, a change in the insulator's conduction edge over the channel's valence edge was 0.68 eV off (root mean square), where 0.5 was allowed and predicting no change gives 0.70. A change of insulator was 0.69 eV off for electrons, against 0.64, and 0.87 for holes, against 0.92. Without silica, both were about twice as far off as predicting no change. Against internal photoemission, the conduction edges of insulators other than silica lay 0.5 eV too low on silicon, on average, and 0.5 eV too high on germanium. Barriers for holes were 0.7 eV too high on average, and Al₂O₃'s and HfO₂'s on silicon 0.9 to 2.3 eV too high. Nine of the alloy channels weren't compared, SiGe among them. The channel's gap, which the barrier for electrons subtracts, is unchecked, as are the density, the permittivity and the bonds.", "properties": {}}, "caveats": ["By our own rule, a cell is partly crystallised if its cations' strongest Bragg peak is over half a perfect crystal's. Glassy ones have 0.15 to 0.4 of it, and some lie between.", "The hybrid's gaps of these glasses can miss those of real films by about 2 eV either way. Silica's is 9.9 eV against a measured 8.9 (Afanas'ev and Stesmans, 2000)."], "quench_ps": 13.8, "partly_crystallised": false, "density_g_cm3": 2.171, "optical_permittivity_zz": 2.115, "gap_ev": {"r2scan": 5.187, "hse06": 6.28, "dielectric_dependent_pbe0": 9.328, "dielectric_dependent_pbe0_with_vibrations": 9.177}, "cations": {"Mg": {"anions_around": 4.0, "median_bond_angstrom": 1.943}, "Si": {"anions_around": 4.0, "median_bond_angstrom": 1.617}}, "largest_force_left_ev_angstrom": 0.025, "structure_from_learned_potential": {"lattice_angstrom": [[12.111, 0.0, 0.0], [0.0, 12.111, 0.0], [0.0, 0.0, 12.111]], "sites_fractional": [["O", 0.4315, 0.2919, 0.1896], ["O", 0.7354, 0.5876, 0.8403], ["O", 0.5453, 0.0495, 0.9116], ["O", 0.36, 0.6603, 0.308], ["Si", 0.1664, 0.2722, 0.6065], ["O", 0.4028, 0.1464, 0.0284], ["O", 0.3795, 0.0836, 0.56], ["Si", 0.0465, 0.9172, 0.7315], ["Si", 0.7102, 0.3173, 0.0236], ["Si", 0.7977, 0.6955, 0.4585], ["O", 0.8715, 0.3028, 0.731], ["Si", 0.8877, 0.9235, 0.5279], ["Si", 0.2303, 0.9645, 0.2867], ["O", 0.1561, 0.992, 0.7503], ["Si", 0.825, 0.9356, 0.7978], ["O", 0.2295, 0.7305, 0.149], ["Si", 0.8232, 0.4574, 0.4382], ["Si", 0.6288, 0.5445, 0.9133], ["Si", 0.8879, 0.3143, 0.8606], ["Si", 0.3399, 0.7558, 0.2174], ["O", 0.906, 0.6479, 0.9545], ["O", 0.9569, 0.9304, 0.8303], ["O", 0.5754, 0.8348, 0.9433], ["O", 0.7661, 0.9739, 0.5488], ["Si", 0.4825, 0.5815, 0.7135], ["Si", 0.063, 0.6581, 0.7019], ["O", 0.5408, 0.5723, 0.2296], ["O", 0.9192, 0.8173, 0.2799], ["O", 0.5959, 0.6278, 0.0176], ["O", 0.2243, 0.3085, 0.272], ["O", 0.1405, 0.6798, 0.9609], ["Mg", 0.4915, 0.0587, 0.6674], ["O", 0.5124, 0.5898, 0.4418], ["O", 0.0355, 0.2561, 0.601], ["O", 0.0818, 0.7867, 0.7193], ["O", 0.9832, 0.0061, 0.206], ["Si", 0.4121, 0.0497, 0.9368], ["Si", 0.3578, 0.3179, 0.2977], ["O", 0.1628, 0.5894, 0.7756], ["O", 0.3633, 0.0761, 0.807], ["O", 0.5782, 0.9289, 0.7387], ["O", 0.8021, 0.0549, 0.7403], ["O", 0.3511, 0.5522, 0.677], ["O", 0.7424, 0.9434, 0.9086], ["O", 0.2192, 0.2273, 0.4954], ["Si", 0.9029, 0.6367, 0.0876], ["O", 0.845, 0.4045, 0.3188], ["O", 0.7178, 0.8937, 0.19], ["O", 0.3874, 0.4445, 0.3344], ["O", 0.2664, 0.4966, 0.913], ["O", 0.1918, 0.1474, 0.9029], ["O", 0.1935, 0.0139, 0.1664], ["Si", 0.3223, 0.4502, 0.0232], ["Si", 0.1184, 0.7387, 0.0782], ["O", 0.9366, 0.9806, 0.4178], ["O", 0.6913, 0.4657, 0.4611], ["Si", 0.792, 0.8, 0.2399], ["O", 0.0182, 0.3739, 0.1956], ["O", 0.4446, 0.7433, 0.1268], ["O", 0.8999, 0.4471, 0.8821], ["O", 0.1211, 0.8961, 0.3308], ["Mg", 0.6452, 0.7916, 0.6747], ["Si", 0.8858, 0.4008, 0.1928], ["O", 0.6669, 0.4362, 0.9796], ["Mg", 0.4208, 0.8015, 0.9604], ["O", 0.6244, 0.1308, 0.6261], ["O", 0.134, 0.2407, 0.0819], ["O", 0.869, 0.5183, 0.1326], ["O", 0.3406, 0.6996, 0.8741], ["O", 0.8831, 0.3871, 0.5319], ["O", 0.5602, 0.5048, 0.6316], ["O", 0.781, 0.2642, 0.9233], ["O", 0.2176, 0.2013, 0.7049], ["O", 0.6924, 0.6675, 0.543], ["Si", 0.991, 0.9253, 0.3116], ["Si", 0.2223, 0.5286, 0.6586], ["Si", 0.3209, 0.1432, 0.4612], ["Si", 0.6074, 0.94, 0.8673], ["O", 0.0314, 0.0673, 0.0119], ["O", 0.3981, 0.5456, 0.0756], ["Si", 0.1459, 0.3402, 0.1679], ["Si", 0.905, 0.2779, 0.6049], ["O", 0.0221, 0.6675, 0.1368], ["Si", 0.5016, 0.6187, 0.1113], ["O", 0.5205, 0.5333, 0.8363], ["Si", 0.87, 0.5729, 0.8501], ["O", 0.1964, 0.4026, 0.6332], ["O", 0.9997, 0.2566, 0.9054], ["O", 0.806, 0.7231, 0.1239], ["Si", 0.4633, 0.2577, 0.0655], ["Si", 0.2307, 0.0987, 0.7859], ["O", 0.7895, 0.8273, 0.7327], ["Si", 0.4489, 0.562, 0.3297], ["O", 0.356, 0.9401, 0.9765], ["O", 0.8323, 0.1765, 0.5625], ["O", 0.4037, 0.3514, 0.9893], ["O", 0.0759, 0.8631, 0.0624], ["O", 0.9441, 0.6113, 0.7421], ["O", 0.5974, 0.2525, 0.0543], ["O", 0.7401, 0.7291, 0.3422], ["Si", 0.2379, 0.6245, 0.8893], ["O", 0.9833, 0.9478, 0.6183], ["O", 0.3958, 0.2303, 0.389], ["O", 0.7993, 0.3221, 0.1258], ["Si", 0.746, 0.0894, 0.6213], ["Si", 0.0862, 0.1818, 0.9736], ["Mg", 0.7048, 0.8412, 0.0405], ["O", 0.3313, 0.8762, 0.2706], ["O", 0.2676, 0.057, 0.3712], ["O", 0.8695, 0.5838, 0.4443], ["Si", 0.6128, 0.5552, 0.5214], ["O", 0.1275, 0.6053, 0.5929], ["O", 0.2187, 0.4348, 0.1065], ["O", 0.8741, 0.7902, 0.5107], ["O", 0.5153, 0.705, 0.6948], ["Si", 0.0741, 0.9888, 0.1091]]}, "structure_after_r2scan": {"lattice_angstrom": [[11.633, 0.022, -0.235], [0.022, 12.264, -0.122], [-0.235, -0.122, 12.468]], "sites_fractional": [["O", 0.442, 0.2665, 0.1983], ["O", 0.7286, 0.5823, 0.8408], ["O", 0.5566, 0.0483, 0.921], ["O", 0.3568, 0.6608, 0.2893], ["Si", 0.1671, 0.269, 0.6136], ["O", 0.3965, 0.1473, 0.0206], ["O", 0.3828, 0.0879, 0.5598], ["Si", 0.0562, 0.9109, 0.7235], ["Si", 0.7058, 0.3193, 0.0176], ["Si", 0.7945, 0.6936, 0.4539], ["O", 0.8587, 0.3094, 0.7272], ["Si", 0.8861, 0.9209, 0.5251], ["Si", 0.2394, 0.9694, 0.2888], ["O", 0.1741, 0.9802, 0.7353], ["Si", 0.8369, 0.9391, 0.796], ["O", 0.2371, 0.7557, 0.1317], ["Si", 0.8191, 0.4568, 0.4342], ["Si", 0.6205, 0.5413, 0.9102], ["Si", 0.8829, 0.3138, 0.8544], ["Si", 0.348, 0.7645, 0.211], ["O", 0.9009, 0.6383, 0.9631], ["O", 0.9758, 0.9347, 0.8247], ["O", 0.5907, 0.8365, 0.9438], ["O", 0.7627, 0.9737, 0.5512], ["Si", 0.484, 0.5811, 0.709], ["Si", 0.0561, 0.6533, 0.7065], ["O", 0.5488, 0.5741, 0.2255], ["O", 0.9276, 0.8116, 0.2835], ["O", 0.5874, 0.6254, 0.0103], ["O", 0.2287, 0.2943, 0.2637], ["O", 0.134, 0.698, 0.9503], ["Mg", 0.4881, 0.0587, 0.6763], ["O", 0.4991, 0.5902, 0.4339], ["O", 0.0308, 0.2587, 0.6079], ["O", 0.082, 0.7799, 0.7139], ["O", 0.9771, 0.0036, 0.2131], ["Si", 0.4175, 0.0485, 0.9364], ["Si", 0.3658, 0.3113, 0.2959], ["O", 0.1647, 0.5891, 0.7776], ["O", 0.3704, 0.0773, 0.8089], ["O", 0.5789, 0.9301, 0.7462], ["O", 0.8133, 0.0555, 0.7387], ["O", 0.3481, 0.5568, 0.6695], ["O", 0.7595, 0.9477, 0.9064], ["O", 0.2167, 0.2272, 0.5028], ["Si", 0.9066, 0.6327, 0.0926], ["O", 0.8433, 0.4049, 0.3177], ["O", 0.7242, 0.8926, 0.1916], ["O", 0.3918, 0.4422, 0.3114], ["O", 0.2431, 0.5003, 0.9325], ["O", 0.1787, 0.1217, 0.8976], ["O", 0.194, 0.0128, 0.1708], ["Si", 0.3075, 0.4582, 0.0398], ["Si", 0.1157, 0.7529, 0.0676], ["O", 0.9318, 0.9753, 0.4178], ["O", 0.6818, 0.468, 0.4504], ["Si", 0.7943, 0.7951, 0.2413], ["O", 0.0147, 0.3534, 0.1974], ["O", 0.458, 0.7494, 0.1285], ["O", 0.9025, 0.4433, 0.8827], ["O", 0.1298, 0.904, 0.336], ["Mg", 0.646, 0.794, 0.6787], ["Si", 0.8839, 0.3988, 0.1957], ["O", 0.6607, 0.4372, 0.9778], ["Mg", 0.4307, 0.8002, 0.9615], ["O", 0.622, 0.13, 0.6375], ["O", 0.1474, 0.2533, 0.0616], ["O", 0.8809, 0.5181, 0.1434], ["O", 0.3482, 0.6889, 0.8855], ["O", 0.8738, 0.3851, 0.5292], ["O", 0.5602, 0.5107, 0.6225], ["O", 0.7752, 0.2676, 0.9184], ["O", 0.2165, 0.1966, 0.7106], ["O", 0.6868, 0.669, 0.5338], ["Si", 0.9926, 0.9247, 0.3152], ["Si", 0.2166, 0.5239, 0.6626], ["Si", 0.3254, 0.1508, 0.4636], ["Si", 0.6168, 0.9406, 0.871], ["O", 0.0209, 0.0818, 0.0303], ["O", 0.3889, 0.556, 0.0822], ["Si", 0.1463, 0.3347, 0.1647], ["Si", 0.8955, 0.2815, 0.6056], ["O", 0.0325, 0.6736, 0.1311], ["Si", 0.5044, 0.6218, 0.1108], ["O", 0.5135, 0.5237, 0.8259], ["Si", 0.8673, 0.5675, 0.8564], ["O", 0.2002, 0.3966, 0.6449], ["O", 0.997, 0.2488, 0.8945], ["O", 0.8061, 0.718, 0.1282], ["Si", 0.4568, 0.2546, 0.0709], ["Si", 0.2315, 0.0921, 0.7838], ["O", 0.7981, 0.8309, 0.7328], ["Si", 0.4479, 0.5622, 0.3154], ["O", 0.3619, 0.9385, 0.9686], ["O", 0.8273, 0.1755, 0.564], ["O", 0.3882, 0.3556, 0.0147], ["O", 0.0591, 0.8728, 0.0598], ["O", 0.9375, 0.6109, 0.7534], ["O", 0.5926, 0.2539, 0.0471], ["O", 0.7384, 0.7275, 0.3379], ["Si", 0.234, 0.6259, 0.8957], ["O", 0.9883, 0.9438, 0.614], ["O", 0.3997, 0.2431, 0.4009], ["O", 0.7946, 0.3268, 0.1216], ["Si", 0.7468, 0.0879, 0.6245], ["Si", 0.084, 0.1784, 0.9698], ["Mg", 0.7239, 0.8521, 0.0425], ["O", 0.3436, 0.8804, 0.2733], ["O", 0.2787, 0.0673, 0.3668], ["O", 0.8684, 0.5816, 0.4439], ["Si", 0.6054, 0.5573, 0.5131], ["O", 0.1099, 0.5915, 0.6005], ["O", 0.2084, 0.4446, 0.1256], ["O", 0.8718, 0.7892, 0.5084], ["O", 0.5193, 0.7037, 0.7037], ["Si", 0.0657, 0.9941, 0.1161]]}, "run_times": ["r²SCAN and HSE06 on the channel's crystal in our DFT code (8 atoms): 59 s on 16 vCPUs (AMD EPYC).", "melt, quench and vibrations of the glass with PET-MAD, 6 runs (116 atoms): 1,085 to 1,237 s each on 4 vCPUs (Intel Xeon).", "r²SCAN relaxation of the glass in our DFT code, 6 runs (116 atoms): 180 to 485 s each on 16 vCPUs (AMD EPYC, Intel Xeon).", "levels of the glass in our DFT code, once with HSE06 and twice with dielectric-dependent PBE0, 6 runs (116 atoms): 208 to 313 s each on 16 vCPUs (AMD EPYC).", "melt and quench of the insulator on the channel with PET-MAD, 10 runs (303 atoms): 1,390 to 2,011 s each on 16 vCPUs (AMD EPYC).", "r²SCAN relaxation of the stack in our DFT code, 10 runs (303 atoms): 459 to 1,261 s each on 16 vCPUs (AMD EPYC, Intel Xeon)."]}